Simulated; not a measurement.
{"formula": "Cu2GeSe4", "space_group": "I-42m", "property": "band gap", "method": {"name": "HSE06, without phonons or spin–orbit coupling", "program": "dft", "known_error": "In our tests HSE06 closed several narrow gaps, of up to 0.3 eV, and an optical one of 0.75 eV. A zero can also be false where the real crystal has a lower symmetry."}, "notes": ["The calculation keeps the crystal's symmetry, so it could miss a gap that needs orbitals or charges to order, or atoms to pair."], "values": {"band_gap_eV": 0.0}, "structure": {"cell": {"a": 5.496, "c": 10.462}, "sites": [["Cu", "4d", 0, 0.5, 0.25], ["Ge", "2a", 0, 0, 0], ["Se", "8i", 0.2401, 0.2401, 0.3784]], "relaxed_in": "r²SCAN", "starting_structure": "a calculated one from the Materials Project"}, "ground_state": {"method": "r²SCAN", "program": "dft", "energy_above_hull_meV_per_atom": 67, "band_gap_eV": 0.0, "magnetic_order": "none"}, "run_times": {"this_property": ["HSE06 single point with band energies (7 atoms, 5×5×5 k-mesh, bands at 5 k-points): 28 s on 16 vCPUs (AMD EPYC).", "HSE06 single point (7 atoms, 5×5×5 k-mesh): 18 s on 16 vCPUs (AMD EPYC).", "Together these used 12 vCPU-minutes."]}}